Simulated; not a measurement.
{"formula": "LiF", "space_group": "Fm-3m", "property": "Bader charges", "method": {"name": "r²SCAN, with Bader's analysis of the density", "program": "our DFT code", "known_error": "In our tests on over 100 crystals, our DFT code's and VASP's mean charges of an element differed by 0.01 e in the median, and by about 0.3 e at most, in perchlorates, where our DFT code's match a calculation with all the electrons."}, "notes": ["A Bader charge is not an oxidation state: in a salt it's usually smaller, and in an alloy it also counts how the atoms share the space.", "Our own script averages the atoms' charges, and gives any maximum of the density on a bond between two like atoms of a non-metal or metalloid to those atoms.", "The remaining notes are on the crystal's structure and ground state.", "The gap of a halide in r²SCAN is typically 25 to 35% too narrow, by our tests."], "caution": "The crystal's structure or ground state is in some doubt; see the notes after the results.", "structure": {"cell": {"a": 3.99}, "sites": [["Li", "4a", 0, 0, 0], ["F", "4b", 0.5, 0.5, 0.5]], "relaxed_in": "r²SCAN", "starting_structure": "a measured one from the Crystallography Open Database"}, "values": {"mean_charges_e": {"Li": 0.91, "F": -0.91}, "mean_basin_volumes_Å3": {"Li": 2.7, "F": 13.1}}, "ground_state": {"method": "r²SCAN", "program": "our DFT code", "energy_above_hull_meV_per_atom": 0, "magnetic_order": "none"}, "notes_on_the_results": {"notes": ["The remaining notes are on the crystal's structure and ground state.", "Learned potentials relaxed some other structures of this formula and put them higher, and DFT didn't calculate them, so one may still be lower."]}, "run_times": {"this_property": ["Our DFT code, r²SCAN single point with Bader charges (2 atoms, 13×13×13 k-mesh): 2 s on 4 vCPUs (AMD EPYC)."]}}